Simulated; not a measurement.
{"formula": "LaBiSe", "space_group": "I4/mmm", "property": "Bader charges", "method": {"name": "r²SCAN+rVV10, with Bader's analysis of the density", "program": "our DFT code", "known_error": "In our tests on over 100 crystals, our DFT code's and VASP's mean charges of an element differed by 0.01 e in the median, and by about 0.3 e at most, in perchlorates, where our DFT code's match a calculation with all the electrons."}, "notes": ["A Bader charge is not an oxidation state: in a salt it's usually smaller, and in an alloy it also counts how the atoms share the space.", "Our own script averages the atoms' charges, and gives any maximum of the density on a bond between two like atoms of a non-metal or metalloid to those atoms.", "Electrons between the atoms, as in an electride, count as an atom's unless the density has a maximum there.", "The values leave out spin–orbit coupling."], "values": {"mean_charges_e": {"La": 1.73, "Bi": -0.45, "Se": -1.28}, "mean_basin_volumes_Å3": {"La": 22.6, "Bi": 32.5, "Se": 32.9}}, "structure": {"cell": {"a": 4.348, "c": 18.645}, "sites": [["La", "4e", 0, 0, 0.1523], ["Bi", "4c", 0, 0.5, 0], ["Se", "4e", 0, 0, 0.3147]], "relaxed_in": "r²SCAN+rVV10", "starting_structure": "a calculated one from the Alexandria database"}, "ground_state": {"method": "r²SCAN+rVV10", "program": "our DFT code", "energy_above_hull_meV_per_atom": 19, "magnetic_order": "none"}, "notes_on_the_results": {"notes": ["The remaining notes are on the crystal's structure and ground state.", "The crystal lies 19 meV per atom above another structure of this formula, one from OQMD in space group P4/nmm.", "Spin–orbit coupling takes the ground state's density of states at the Fermi level from 0.09 to 0.13 per eV per atom."]}, "run_times": {"this_property": ["Our DFT code, r²SCAN+rVV10 single point with Bader charges (6 atoms, 243 k-points): 14 s on 4 vCPUs (Intel Xeon)."]}}